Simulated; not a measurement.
{"formula": "Li2PdO2", "space_group": "Immm", "property": "point defect", "of": {"defect": "Pd vacancy"}, "method": {"name": "HSE06 supercell at one k-point, with the atoms held where r²SCAN left them after a search in PBEsol, and corrected for its size", "program": "VASP 6.6.1, with our DFT code for the band gap and the permittivities, and pydefect 0.10.1 for the correction"}, "notes": ["Charges from +2 to −2 were calculated, in a supercell of 80 atoms whose images lie 9.6 Å apart. There, at one mean-value k-point, away from Γ, VASP relaxed 22 defect structures with PBEsol, and then, with r²SCAN, the best at each charge that the defect held. A relaxation stops, often at its first step in the second functional, once it is predicted to gain under 4 meV more in the first or 8 meV in the second, and that gain is counted. One that runs out of steps may have up to 50 meV left. The size correction (after Kumagai and Oba) uses a static permittivity of 5.7 to 14.4 by axis.", "The remaining notes are on the crystal's structure and ground state.", "In our tests on compounds of Rh, Ir, Pd, Pt or Au with oxygen or a halogen, the gap in r²SCAN was typically 30 to 50% narrower than HSE06's, which may itself be too wide."], "caution": "Some of these results are doubtful; see the notes after them.", "structure": {"cell": {"a": 2.991, "b": 3.743, "c": 9.203}, "sites": [["Li", "4i", 0, 0, 0.2992], ["Pd", "2a", 0, 0, 0], ["O", "4j", 0.5, 0, 0.1509]], "relaxed_in": "r²SCAN", "starting_structure": "a measured one from the Crystallography Open Database"}, "values": {"stable_charges": null, "transition_levels": null}, "ground_state": {"method": "r²SCAN", "program": "our DFT code", "energy_above_hull_meV_per_atom": 0, "magnetic_order": "none"}, "notes_on_the_results": {"notes": ["VASP then ran HSE06 on four of the defect's structures and on the perfect cell, with the atoms held. Those are the states that were stable in r²SCAN or might become so, and the hybrid hasn't tested any other charge. The valence-band top is the perfect cell's highest level, moved by r²SCAN's step from its k-point to the true top, and the gap of 3.2 eV is HSE06's by our DFT code.", "Its levels in HSE06 aren't settled, since not every run finished soundly.", "Counting from the valence-band top, the study from r²SCAN's energies, in the same gap, has (0/−1) at 0.93 eV; (−1/−2) at 1.92 eV.", "These further numbers aren't settled. By HSE06's own states, at −1 and −2, (−1/−2) lies 1.51 eV above the valence-band top."], "on_the_method": {"known_error": "This sort of defect wasn't checked systematically, but donors' levels deeper than 0.1 eV were 0.3 eV from measured ones on average, and anion vacancies' 0.5 eV."}}, "run_times": {"this_property": ["Our DFT code, r²SCAN single point (5 atoms, 200 k-points): 5 s on 4 vCPUs (AMD EPYC).", "Our DFT code, HSE06 single point with band energies (5 atoms, 243 k-points, bands at 6 k-points): 20 s on 16 vCPUs (AMD EPYC).", "Our DFT code, r²SCAN single point with band energies (5 atoms, 384 k-points, bands at 4 k-points): 7 s on 4 vCPUs (AMD EPYC).", "Our DFT code, r²SCAN DFPT Γ-point phonons, permittivity and Born charges with their ground state (5 atoms, 320 k-points, further k-points of its own for the field's response): 16 s on 16 vCPUs (AMD EPYC).", "pydefect, finite-size charge corrections, 29 runs: 2 to 4 s each on 4 vCPUs, summing to 69 s.", "Its runs, timed or not, include those on the perfect crystal, and the semilocal search for the defect's structures."]}}